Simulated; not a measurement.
{"formula": "TmCd", "space_group": "Pm-3m", "property": "the elastic constants, and the bulk, shear and Young's moduli", "method": {"name": "small strains, starting from the crystal as relaxed in optB86b-vdW", "program": "VASP 6.6.1", "run_in": "optB86b-vdW", "as_run": ["VASP strained the relaxed crystal, in optB86b-vdW."], "in_general": "The cell is strained slightly along each independent direction, its atoms are relaxed, and the elastic constants are read from the stresses, in the ground state's own method and magnetic order. The moduli are Hill's means for a dense polycrystal at 0 K. They say how a perfect crystal gives at first, and nothing of when it yields or breaks. Our DFT code, VASP or ABINIT gives the forces and stresses, and our own scripts fit the constants to them. Outside our DFT code they also relax the atoms, and they correct VASP's stress for its cutoff.", "caveats": ["Our PAW files hold the 4f electrons of Tm in the core, as those of a trivalent ion, so its 4f moments and levels are left out unless a method treats that shell by name."]}, "notes": ["VASP strained the relaxed crystal, in optB86b-vdW."], "caution": "Some of these results are doubtful; see the notes after them.", "values": {"bulk_modulus_in_GPa": 67, "shear_modulus_in_GPa": 30, "Young's_modulus_in_GPa": 78}, "structure": {"cell": {"a": 3.653}, "sites": [["Tm", "1a", 0, 0, 0], ["Cd", "1b", 0.5, 0.5, 0.5]], "relaxed_in": "optB86b-vdW", "starting_structure": "a measured one from the Crystallography Open Database"}, "notes_on_the_results": {"notes": ["Elastic constants in GPa (atoms relaxed under strains of about 2%): C₁₁ = 86.0, C₁₂ = 57.7, C₄₄ = 48.6.", "A polycrystal, by Hill's mean: bulk modulus 67.1 GPa, shear modulus 29.7 GPa, Young's modulus 77.7 GPa, Poisson's ratio 0.31. The crystal is so anisotropic that the mean is only a rough guide, since Reuss's and Voigt's bounds put the shear modulus between 24.6 and 34.8 GPa."]}, "run_times": {"this_calculation": ["The learned potential PET-OMat, finite-difference Hessian to precondition DFT's relaxation, 2 runs (2 atoms): 1 s each on 4 vCPUs (Intel Xeon).", "VASP, optB86b-vdW relaxation in a fixed cell for the elastic constants, 2 runs (2 atoms, 22×22×22 k-mesh, 1 step): 2.0 min each on 16 vCPUs.", "Together these used 65 vCPU-minutes."]}}